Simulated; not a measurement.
{"formula": "K3Sm2TbSe6", "space_group": "C2/m", "property": "refractive index and optical absorption", "method": {"name": "r²SCAN+rVV10 by independent particles, moved to HSE06's gap, without excitons, local fields, phonons or spin–orbit coupling", "program": "our DFT code", "known_error": "We have no test with 4f electrons held in the core, and in our tests on 54 other crystals with direct gaps over 1.2 eV, it missed the refractive index measured below the gap by 3% on average."}, "notes": ["The 4f electrons of Sm and Tb are held in the core, so every transition from or to them is missing, and the real crystal can absorb light below these onsets.", "The onsets share the error of HSE06's gap. In our tests on six semiconductors with 4f electrons in the core, HSE06's gap was narrower than the measured one, mostly an edge of absorption, by 0.35 eV on average and by up to 0.6.", "Coordinates of k are in the reciprocal axes of the conventional cell.", "The remaining notes are on the crystal's structure and ground state.", "Sm and Tb are calculated as trivalent, with their 4f electrons held in the core, so those moments and levels are left out. Their PAW files are pslibrary's, regenerated with an added f projector that was set by agreement with VASP.", "Sm's empty 4f level may really lie below the conduction band, and narrow the gap.", "The gap in r²SCAN+rVV10 is usually too narrow, unless a real 4f level lies inside it."], "structure": {"cell": {"a": 7.329, "b": 12.693, "c": 7.946, "beta": 107.92}, "sites": [["K", "2a", 0, 0, 0], ["K", "4g", 0, 0.3325, 0], ["Sm", "4h", 0, 0.1666, 0.5], ["Tb", "2d", 0, 0.5, 0.5], ["Se", "4i", 0.2409, 0, 0.7108], ["Se", "8j", 0.2349, 0.3353, 0.7106]], "relaxed_in": "r²SCAN+rVV10", "starting_structure": "a calculated one from the Alexandria database"}, "values": {"refractive_index_at_long_wavelengths": 2.29, "electronic_permittivity": 5.25, "refractive_index_at_589_nm": 2.44, "refractive_index_at_589_nm_by_polarisation": {"perpendicular to the ab plane": 2.32, "along b": 2.5, "along a": 2.5}, "birefringence_at_long_wavelengths": 0.134, "birefringence_at_589_nm": 0.186, "abbe_number": 10, "onset_of_direct_absorption_at_1_per_μm_eV": 3.36, "onset_above_band_gap_eV": 0.71, "onset_of_direct_absorption_at_10_per_μm_eV": 3.48, "direct_absorption_at_589_nm_per_μm": 0, "efficiency_of_an_ideal_solar_cell_0.5_μm_thick_by_direct_absorption_percent": 1.5}, "ground_state": {"method": "r²SCAN+rVV10", "program": "our DFT code", "energy_above_hull_meV_per_atom": 1, "magnetic_order_without_4f_moments": "none"}, "notes_on_the_results": {"notes": ["Every transition is moved up by 0.51 eV, which makes the least direct gap 3.14 eV, as in HSE06. The band gap in HSE06 is 2.65 eV, and without phonons nothing is absorbed between the two.", "The transition across r²SCAN+rVV10's least direct gap, at a point near k = (0, 0.85, 0), is forbidden or nearly so: its Kane energy 2|p|²/m is under 0.01 eV. The first transition at that point whose mean Kane energy is 1 eV or more lies 0.41 eV higher.", "Some polarisation reaches 1 per μm at 3.36 eV, and at 3.45 eV all of them do, a spread of 0.09 eV. The first polarisation lies along a and the last perpendicular to the ab plane, 89° apart.", "Up to 10 eV, the mean ε₂, smoothed by 0.1 eV, has peaks of 9.1 at 4.0 eV, 8.2 at 6.8 eV and 8.4 at 7.5 eV.", "Sunlight (AM1.5G) offers 4.5 mA/cm² above the band gap of 2.65 eV, of which a film 500 nm thick on a mirror, with no reflection at its front, absorbs 0.7 by direct transitions. With only the radiative loss of a perfect absorber with that gap, a film's efficiency would be 1.5%. With so indirect a gap a real film also absorbs with a phonon's help, as silicon does, and could be far more efficient."]}, "run_times": {"this_property": ["Our DFT code, HSE06 single point with band energies (12 atoms, 30 k-points, bands at 6 k-points): 4.8 min on 16 vCPUs (Intel Xeon).", "Our DFT code, r²SCAN+rVV10 single point with independent-particle optics (12 atoms, 48 k-points, 156 bands, k·p interpolation between the k-points): 2.2 min on 4 vCPUs (Intel Xeon).", "Our DFT code, r²SCAN+rVV10 single point with independent-particle optics (12 atoms, 48 k-points, 1 k-point for the optics, 42 empty bands): 42 s on 4 vCPUs (Intel Xeon).", "Together these used 89 vCPU-minutes."]}}